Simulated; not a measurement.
{"formula": "Sr2PdPt3As4", "space_group": "P-4m2", "property": "relaxed structure and formation energy", "method": {"name": "r²SCAN", "program": "our DFT code", "known_error": "On compounds other than oxides and halides in our tests, it missed measured formation enthalpies by 0.06 eV per atom and volumes by 1.6% on average. Its competing phases and elements may have used any of our builds. Put on one zero, their energies agreed within 0.13 meV per atom in nine of ten, but about one magnetic run in fifty ended in another state."}, "notes": ["A learned potential took the relaxation's first steps, and DFT finished it. No distortion of lower symmetry was looked for, except any that an order of spins or orbitals brings, so the crystal may be unstable against one.", "The values with spin–orbit coupling rest on a further run, with no atom moved. All the others leave it out. In our tests on six compounds, our DFT code and VASP differed by 0.01 eV per atom on average in the coupling's effect on the formation energy.", "The hull is built from a list of measured and predicted phases of these elements, in the same method. Most of those were relaxed by a learned potential and then loosely by DFT, which in a few left the potential's cell as it was.", "In our tests the cohesive energies of 22 transition metals missed by 0.4 eV per atom on average, and a compound carries its elements' errors in proportion.", "The states at the Fermi level are averaged over about 0.1 eV.", "A label such as Pt1 counts that element's sites, in the structure's order.", "The formation energy is relative to fcc Sr (ferromagnetic in r²SCAN, unlike the real metal; the moments lower that metal by about 8 meV per Sr atom), fcc Pd (ferromagnetic in r²SCAN, unlike the real metal; the moments lower that metal by about 10 meV per Pd atom), fcc Pt and black As (not its usual form).", "Our list of phases has no other structure of this formula, so none was compared."], "structure": {"cell": {"a": 4.488, "c": 9.931}, "sites": [["Sr", "2g", 0, 0.5, 0.2507], ["Pd", "1a", 0, 0, 0], ["Pt", "1b", 0.5, 0.5, 0], ["Pt", "2g", 0, 0.5, 0.6176], ["As", "1c", 0.5, 0.5, 0.5], ["As", "1d", 0, 0, 0.5], ["As", "2g", 0, 0.5, 0.8699]], "relaxed_in": "r²SCAN", "before_relaxation": {"source": "a calculated one from the Alexandria database", "space_group": "P-4m2", "cell": {"a": 4.524, "c": 10.005}, "sites": [["Sr", "2g", 0, 0.5, 0.2496], ["Pd", "1a", 0, 0, 0], ["Pt", "1b", 0.5, 0.5, 0], ["Pt", "2g", 0, 0.5, 0.6185], ["As", "1c", 0.5, 0.5, 0.5], ["As", "1d", 0, 0, 0.5], ["As", "2g", 0, 0.5, 0.8699]]}}, "values": {"formation_energy_eV_per_atom": -0.86, "energy_above_hull_meV_per_atom": 54, "cohesive_energy_eV_per_atom": 4.48, "band_gap_eV": 0.0, "states_at_fermi_level_per_eV_per_atom": 0.59, "unenhanced_sommerfeld_coefficient_mJ_per_K2_per_mol_of_atoms": 1.38, "density_g_per_cm3": 9.69, "volume_Å3_per_atom": 20.0, "magnetic_order": "none", "formation_energy_with_spin_orbit_eV_per_atom": -0.846, "band_gap_with_spin_orbit_eV": 0.0, "states_at_fermi_level_with_spin_orbit_per_eV_per_atom": 0.57, "dimensions_of_bonding": 3, "is_polar": false, "nearest_neighbours_Å": {"Pt–As": 2.51, "Pd–As": 2.59, "Sr–As": 3.34}, "neighbours": {"Sr": "8 As (4 at 3.34 and 4 at 3.39 Å), 2 Pd at 3.35 Å and 6 Pt (2 at 3.35 and 4 at 3.43 Å) [1 more As at 3.78 Å]", "Pd": "4 As at 2.59 Å, 4 Pt at 3.17 Å and 4 Sr at 3.35 Å [PdAs₄ tetrahedron, angles 104 to 120°]", "Pt1": "4 As at 2.59 Å, 4 Pd at 3.17 Å and 4 Sr at 3.35 Å [PtAs₄ tetrahedron, angles 104 to 120°]", "Pt2": "5 As (1 at 2.51 and 4 at 2.53 Å) [distorted PtAs₅ square pyramid]", "As1 and As2": "4 Pt at 2.53 Å and 4 Sr at 3.34 Å", "As3": "3 Pt (1 at 2.51 and 2 at 2.59 Å), 2 Pd at 2.59 Å and 4 Sr at 3.39 Å"}, "shortest_distances_of_other_pairs_Å": {"Pt–Pt": 3.94}, "lowest_mixture_of_other_formulas": [{"formula": "SrPtAs", "space_group": "I4_1md", "share_of_atoms": 0.4, "formation_energy_eV_per_atom": -1.164, "structure_is_from": "Alexandria"}, {"formula": "SrPt4As6", "space_group": "C2/c", "share_of_atoms": 0.392, "formation_energy_eV_per_atom": -0.769, "structure_is_from": "the Materials Project"}, {"formula": "SrPd4As2", "space_group": "P4_2/mnm", "share_of_atoms": 0.175, "formation_energy_eV_per_atom": -0.703, "structure_is_from": "Alexandria"}, {"formula": "Sr2Pt8As", "space_group": "Amm2", "share_of_atoms": 0.033, "formation_energy_eV_per_atom": -0.712, "structure_is_by_analogy": true}], "energy_above_that_mixture_meV_per_atom": 54}, "notes_on_the_results": {"notes": ["Through its 8 As, Sr shares faces with 4 Sr and 5 Pt, edges with 4 Sr, 2 Pd and 2 Pt, and corners with 4 Sr, 4 Pd and 8 Pt. Through its 4 As, Pd shares edges with 4 Sr and 4 Pt, and corners with 8 Sr, 4 Pd (Pd–As–Pd 120°) and 4 Pt. Through its 4 As, Pt1 shares edges with 4 Sr and 4 Pd, and corners with 8 Sr and 8 Pt (Pt–As–Pt 120°). Through its 5 As, Pt2 shares faces with 5 Sr, edges with 4 Pt, and corners with 4 Sr, 2 Pd and 6 Pt (Pt–As–Pt 120 to 125°).", "No lower state came from starting with parallel spins."]}, "run_times": {"relaxation_and_ground_state": ["The learned potential PET-MAD, first guess at the structure, which DFT may not use (10 atoms): 11 s on 4 vCPUs (Intel Xeon).", "Our DFT code, r²SCAN single point, 5 runs (10 atoms): from 15 s (192 k-points, light settings) to 34 s (432 k-points) on 4 vCPUs (AMD EPYC), summing to 2.0 min.", "Our DFT code, r²SCAN relaxation (10 atoms, 196 k-points, 4 steps): 14 s on 16 vCPUs (AMD EPYC).", "Our DFT code, r²SCAN single point with band energies (10 atoms, 216 k-points, bands at 115 k-points): 16 s on 16 vCPUs (AMD EPYC).", "Our DFT code, r²SCAN single point with density of states (10 atoms, 147 k-points, 1,176-point k-mesh for the density of states): 16 s on 16 vCPUs (AMD EPYC).", "Our DFT code, r²SCAN+SOC single point with density of states (10 atoms, 147 k-points, 1,176-point k-mesh for the density of states): 47 s on 16 vCPUs (AMD EPYC).", "Together these used 34 vCPU-minutes."]}}